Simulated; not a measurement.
{"formula": "LaYPt2Ga2", "space_group": "P-3m1", "property": "surface energy and work function", "of": {"face": "(1 0 -1 0)", "termination": "half a plane of LaY, with PtGa at 1.29 Å beneath it as cut"}, "method": {"name": "r²SCAN on a slab", "program": "dft", "known_error": "In our r²SCAN tests, work functions were 0.2 eV too low on average and up to 0.7 (37 faces of 16 crystals), and five elements' mean surface energies within 21% of measurement; compounds' are untested."}, "notes": ["The surface stress is rough: in our test on one face of a metal, it went from 0.8 to 1.9 N/m with the mesh and the thickness.", "The cut leaves half of one plane on each side, and a face that ends in a whole plane can have very different values.", "The cut breaks 9.1 La–Ga (3.30 Å), 9.1 La–Pt (3.30 Å), 9.1 Y–Ga (3.05 Å), 9.1 Y–Pt (3.05 Å), 6.1 La–Y (3.71 Å) and 6.1 Pt–Ga (2.57 Å) bonds per nm², for the two new faces together.", "The slab is bare and stoichiometric. A learned potential (PET-OMat) chose its cut and starting positions, from which r²SCAN relaxed it, with its middle held. A reconstruction may have been missed, and no other thickness was tried.", "The values leave out spin–orbit coupling."], "caution": "Some of these results are doubtful; see the notes after them.", "structure": {"cell": {"a": 4.456, "c": 7.411}, "sites": [["La", "1a", 0, 0, 0], ["Y", "1b", 0, 0, 0.5], ["Pt", "2d", "1/3", "2/3", 0.2783], ["Ga", "2d", "1/3", "2/3", 0.7213]], "relaxed_in": "r²SCAN", "starting_structure": "a calculated one from the Alexandria database", "slab": {"atoms": 48, "thickness_A": 15.4, "surface_cell": {"a": 7.41, "b": 8.91, "gamma": 90.0}}}, "values": {"surface_energy_J_per_m2": 1.48, "work_function_eV": 2.7, "tensile_surface_stress_averaged_over_directions_N_per_m": 0.5, "outer_atoms_move_out_from_slab_middle_A": {"Y": -0.75, "La": -0.55}}, "ground_state": {"method": "r²SCAN", "program": "dft", "energy_above_hull_meV_per_atom": 25, "magnetic_order": "none"}, "notes_on_the_results": {"notes": ["Relaxing forms new Pt–Ga bonds of 2.58 Å in place of severed ones.", "It moves Ga atoms by up to 2.0 Å, so the values are of a face that has rearranged, and may no longer end as it was cut.", "Another cut of this face gives 1.47 J/m², as the mean of its two sides."]}, "run_times": {"this_property": ["The learned potential PET-OMat, first guess at the structure, which DFT may not use (6 atoms): 11 s on 4 vCPUs (AMD EPYC).", "The learned potential PET-OMat, screening and relaxations of candidate slabs, 3 runs (at most 112 atoms): from 34 s (1 face) to 4.9 min (12 faces) on 16 vCPUs, summing to 6.2 min.", "r²SCAN relaxation in a fixed cell, 5 runs (cell with vacuum): from 18 s (12 atoms, 81 k-points, 6 steps) to 2.4 min (48 atoms, 25 k-points, 7 steps) on 16 vCPUs (Intel Xeon), summing to 7.3 min.", "r²SCAN single point, 6 runs: from 33 s (12 atoms, 819 k-points) to 2.8 min (48 atoms, 56 k-points, cell with vacuum) on 16 vCPUs (Intel Xeon), summing to 7.6 min.", "r²SCAN single point, 4 runs: from 28 s (6 atoms, 1,521 k-points) to 2.3 min (6 atoms, 1,950 k-points) on 4 vCPUs (Intel Xeon), summing to 5.7 min.", "Together these used 6.0 vCPU-hours.", "These runs were for 5 cuts of its faces together."]}}